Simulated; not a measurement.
{"formula": "Y5Al3", "space_group": "I4/mcm", "property": "electric field gradients and quadrupole couplings", "method": {"name": "r²SCAN", "program": "dft", "known_error": "These runs use the DFT code's usual PAW data, as the ground state did."}, "notes": ["The gradients are for atoms at rest. Vzz is the tensor's principal value of largest size. A coupling is the size of eQVzz/h, for the isotope's tabulated quadrupole moment Q (Stone, IAEA, INDC(NDS)-0833, 2021). A site's number counts its element's sites in the structure's order.", "The gradients are those of the magnetic state, whose order, uneven filling of the orbitals or slight distortion can give a site a gradient or an asymmetry that the structure's symmetry forbids. Where it makes a site's atoms differ, the largest is given. An NQR line leaves out the hyperfine field of that order, which would split it."], "caution": "Some of these results are doubtful; see the notes after them.", "values": {"sites": {"Y1": {"Vzz_1e21_V_per_m2": 8.24, "asymmetry": 0.0}, "Y2": {"Vzz_1e21_V_per_m2": 2.37, "asymmetry": 0.51}, "Al1": {"Vzz_1e21_V_per_m2": 0.61, "asymmetry": 0.0, "Vzz_axis": "along c (towards a neighbouring Y)", "isotope": "27Al", "quadrupole_coupling_size_MHz": 2.18, "highest_NQR_line_MHz": 0.653}, "Al2": {"Vzz_1e21_V_per_m2": 0.78, "asymmetry": 0.84, "Vzz_axis": "at right angles to c (towards a neighbouring Al)", "isotope": "27Al", "quadrupole_coupling_size_MHz": 2.78, "highest_NQR_line_MHz": 0.755}}}, "structure": {"cell": {"a": 7.841, "c": 14.184}, "sites": [["Y", "4c", 0, 0, 0], ["Y", "16l", 0.1692, 0.6692, 0.1475], ["Al", "4a", 0, 0, 0.25], ["Al", "8h", 0.3795, 0.8795, 0]], "relaxed_in": "r²SCAN", "starting_structure": "a calculated one from the Alexandria database"}, "ground_state": {"method": "r²SCAN", "program": "dft", "energy_above_hull_meV_per_atom": 7, "magnetic_order": "ferromagnetic", "kind_of_order_is_decided_in_this_method": false}, "notes_on_the_results": {"notes": ["By Löwdin's projections in the DFT code, Al1's p orbital along the axis of Vzz holds 0.93 electrons, and the two across it 0.96 each on average; Al2's p orbital along the axis of Vzz holds 0.80 electrons, and the two across it 0.94 each on average. These counts move charge from anions to cations, so they compare only between sites with like neighbours, and to about 0.03 electron. In our tests an imbalance of under 0.2 electron followed the gradient poorly.", "At Y1 and Y2, a coarser mesh of k-points may change the gradient by up to a quarter, or by 0.04 × 10²¹ V/m² where it is small.", "Where the asymmetry is near 1, Vzz's sign and axis say little.", "The remaining notes are on the crystal's structure and ground state.", "Learned potentials relaxed some other structures of this formula and put them higher, and DFT didn't calculate them, so one may still be lower.", "The magnetic order is undecided, since a rougher run with opposed spins, which are slight within the atomic spheres, ended near or below parallel spins and wasn't followed up. DFT often gives a metal weak moments that the real one lacks, so this one's may not be real."]}, "run_times": {"this_property": ["r²SCAN single point with electric field gradients (16 atoms, 432 k-points, spin-polarised): 3.6 min on 4 vCPUs (Intel Xeon).", "r²SCAN single point with electric field gradients on a coarser k-mesh as a check (16 atoms, 200 k-points, spin-polarised): 4.0 min on 4 vCPUs (Intel Xeon).", "r²SCAN single point, 2 runs (16 atoms, 200 k-points, spin-polarised): 36 to 52 s each on 16 vCPUs (AMD EPYC).", "Together these used 54 vCPU-minutes."]}}